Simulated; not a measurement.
{"material": "TiN(001) on B-ended MgB₂(0001) (aluminium diboride structure)", "family": "metal films on ceramics with which they would react", "design": {"metal": "TiN(001)", "substrate": "MgB2(0001):B"}, "interface": "TiN(001) on B-ended MgB₂(0001) (aluminium diboride structure)", "metal_structure": "rock salt", "model": "A clean film on a clean face, at 0 K. It is strained to a common cell with at least six of its atoms to a layer, and never to a smaller one or a multiple of that, even where the two lattices match, so it usually meets the face at many different sites. The work of adhesion is the work to part them, or twice the metal's surface energy if that is less. The contact angle follows from it by the Young–Dupré equation.", "method": "r²SCAN+rVV10 with PAW at 450 eV, in the DFT code. The learned potential PET-MAD searched for the face's reconstruction and the film's placing, and DFT relaxed the lowest that it found, with the ceramic's lower half held and the film's outer layers rigid. There is no dipole correction. Each material's crystal and surface energy, and an insulator's band edges, were calculated once beforehand, and aren't among this design's timed runs.", "check_against_measurements": {"summary": "This method failed its check. On 45 pairs that would react, changes in the work of adhesion were 1.3 J/m² from those of liquid drops, mostly read at second hand, where 0.45 was allowed and predicting none gives 0.94. Under half of the large changes had the right sign. The drops' works were divided by 0.78, for temperature. A real drop lies on the products of its reaction, while this film lies on the unreacted crystal. The angle was not scored, and the height and any barrier are unchecked.", "properties": {}}, "warnings": ["This face's ending names its highest atoms, or an ionic crystal's highest cation, which needn't make up its whole outer plane.", "The film is perfectly ordered, and none of its elements is let gather at a face. Its contact angle is only formal."], "work_of_adhesion_J_per_m2": 2.69, "work_to_part_J_per_m2": 2.69, "work_to_part_before_sides_relax_J_per_m2": 4.81, "work_to_part_by_PET_MAD_J_per_m2": 2.01, "contact_angle_degrees": 59, "metal_surface_energy_J_per_m2": 1.78, "ceramic_surface_energy_mean_of_both_faces_J_per_m2": 2.31, "first_layer_above_highest_ceramic_atom_angstrom": 2.23, "first_layer_to_nearest_ceramic_atom": {"N–Mg": {"least_angstrom": 4.29, "mean_angstrom": 4.4}, "N–B": {"least_angstrom": 2.46, "mean_angstrom": 2.67}, "Ti–Mg": {"least_angstrom": 3.58, "mean_angstrom": 4.01}, "Ti–B": {"least_angstrom": 2.25, "mean_angstrom": 2.32}}, "in_the_top_angstrom_of_a_cell_of_the_bare_face": "2 B", "area_angstrom2": 97.8, "film_principal_strains": [0.0267, -0.03], "angle_as_laid_between_film_shortest_in_plane_bond_and_face_shortest_repeat_degrees": 3.2, "k_mesh": [3, 3, 1], "crystals": ["MgB₂ is indexed in P6/mmm, with a = 3.067 Å, c = 3.504 Å, as DFT relaxed it. It started from the Crystallography Open Database's entry 1000026, which PET-MAD relaxed first."], "structure_relaxed_by_PET_MAD": {"cell_angstrom": [[-4.601, -7.97, 0.0], [10.736, -2.657, 0.0], [0.0, 0.0, 28.432]], "elements": ["Mg", "Mg", "Mg", "Mg", "Mg", "Mg", "Mg", "Mg", "Mg", "Mg", "Mg", "Mg", "B", "B", "B", "B", "B", "B", "B", "B", "B", "B", "B", "B", "B", "B", "B", "B", "B", "B", "B", "B", "B", "B", "B", "B", "Mg", "Mg", "Mg", "Mg", "Mg", "Mg", "Mg", "Mg", "Mg", "Mg", "Mg", "Mg", "B", "B", "B", "B", "B", "B", "B", "B", "B", "B", "B", "B", "B", "B", "B", "B", "B", "B", "B", "B", "B", "B", "B", "B", "Mg", "Mg", "Mg", "Mg", "Mg", "Mg", "Mg", "Mg", "Mg", "Mg", "Mg", "Mg", "B", "B", "B", "B", "B", "B", "B", "B", "B", "B", "B", "B", "B", "B", "B", "B", "B", "B", "B", "B", "B", "B", "B", "B", "Ti", "Ti", "Ti", "Ti", "Ti", "Ti", "Ti", "Ti", "Ti", "Ti", "Ti", "N", "N", "N", "N", "N", "N", "N", "N", "N", "N", "N", "Ti", "Ti", "Ti", "Ti", "Ti", "Ti", "Ti", "Ti", "Ti", "Ti", "Ti", "N", "N", "N", "N", "N", "N", "N", "N", "N", "N", "N", "Ti", "Ti", "Ti", "Ti", "Ti", "Ti", "Ti", "Ti", "Ti", "Ti", "Ti", "N", "N", "N", "N", "N", "N", "N", "N", "N", "N", "N", "Ti", "Ti", "Ti", "Ti", "Ti", "Ti", "Ti", "Ti", "Ti", "Ti", "Ti", "N", "N", "N", "N", "N", "N", "N", "N", "N", "N", "N"], "positions_angstrom": [[4.602, -7.968, 5.5], [1.534, -7.968, 5.5], [-1.533, -7.968, 5.5], [6.136, -5.312, 5.5], [3.068, -5.312, 5.5], [0.001, -5.312, 5.5], [7.669, -7.968, 5.5], [7.669, -2.655, 5.5], [4.602, -2.655, 5.5], [1.534, -2.655, 5.5], [9.203, -5.312, 5.5], [6.136, -10.625, 5.5], [1.532, -6.196, 7.184], [-1.536, -6.196, 7.184], [6.133, -8.853, 7.184], [3.066, -3.54, 7.184], [-0.002, -3.54, 7.184], [7.667, -6.196, 7.184], [4.6, -6.196, 7.184], [-0.002, -8.853, 7.184], [1.532, -0.883, 7.184], [9.201, -3.54, 7.184], [6.133, -3.54, 7.184], [3.066, -8.853, 7.184], [3.07, -7.085, 7.185], [0.003, -7.085, 7.185], [-3.065, -7.085, 7.185], [4.604, -4.428, 7.185], [1.536, -4.428, 7.185], [-1.531, -4.428, 7.185], [6.138, -7.085, 7.185], [6.138, -1.772, 7.185], [3.07, -1.772, 7.185], [0.003, -1.772, 7.185], [7.671, -4.428, 7.185], [4.604, -9.741, 7.185], [4.601, -7.97, 8.928], [1.534, -7.97, 8.928], [-1.534, -7.97, 8.928], [6.135, -5.313, 8.928], [3.068, -5.313, 8.928], [0.0, -5.313, 8.928], [-3.068, -5.313, 8.928], [7.669, -2.656, 8.928], [4.601, -2.656, 8.928], [1.534, -2.656, 8.928], [-1.534, -2.656, 8.928], [0.0, 0.0, 8.928], [1.533, -6.199, 10.636], [-1.534, -6.204, 10.649], [6.133, -8.858, 10.648], [3.069, -3.54, 10.628], [-0.001, -3.546, 10.625], [7.669, -6.202, 10.631], [4.602, -6.199, 10.624], [0.002, -8.855, 10.652], [1.535, -0.884, 10.649], [9.203, -3.544, 10.629], [6.135, -3.542, 10.628], [3.065, -8.855, 10.639], [3.066, -7.088, 10.649], [-0.002, -7.086, 10.655], [-3.065, -7.087, 10.639], [4.602, -4.427, 10.622], [1.532, -4.432, 10.628], [-1.533, -4.431, 10.631], [6.135, -7.085, 10.629], [6.135, -1.768, 10.647], [3.068, -1.773, 10.633], [-0.001, -1.773, 10.624], [7.669, -4.427, 10.631], [4.604, -9.74, 10.647], [4.597, -7.966, 12.412], [1.527, -7.978, 12.435], [-1.527, -7.959, 12.436], [6.104, -5.313, 12.379], [3.072, -5.317, 12.369], [0.018, -5.326, 12.408], [-3.071, -5.301, 12.386], [7.674, -2.666, 12.382], [4.582, -2.641, 12.404], [1.527, -2.653, 12.367], [-1.502, -2.656, 12.38], [-4.596, -7.971, 12.412], [1.556, -6.218, 14.17], [-1.568, -6.152, 14.136], [6.155, -8.814, 14.149], [3.029, -3.536, 14.064], [0.014, -3.578, 14.106], [7.671, -6.179, 14.086], [4.599, -6.189, 14.137], [-0.014, -8.859, 14.182], [1.535, -0.838, 14.247], [9.226, -3.563, 14.049], [6.128, -3.549, 14.016], [3.085, -8.907, 14.088], [3.071, -7.134, 14.253], [0.018, -7.085, 14.191], [-3.079, -7.031, 14.09], [4.59, -4.392, 14.097], [1.575, -4.436, 14.07], [-1.522, -4.42, 14.03], [6.113, -7.064, 14.052], [6.172, -1.817, 14.126], [3.047, -1.753, 14.158], [0.009, -1.78, 14.134], [7.666, -4.447, 14.086], [4.583, -9.785, 14.145], [7.676, -5.303, 16.538], [-0.92, -4.756, 16.232], [1.346, -2.837, 15.899], [3.264, -5.12, 15.899], [5.441, -7.219, 16.263], [7.581, -9.38, 16.353], [1.12, -7.006, 16.46], [3.165, -9.203, 16.349], [9.911, -3.388, 16.25], [-1.106, -8.922, 16.447], [5.531, -3.199, 16.211], [9.805, -5.405, 16.642], [1.179, -4.895, 16.616], [3.435, -3.058, 16.613], [5.546, -5.201, 16.641], [7.611, -7.372, 16.659], [-1.046, -6.851, 16.648], [3.28, -7.113, 16.635], [5.375, -9.289, 16.617], [1.335, -0.842, 16.633], [1.06, -9.073, 16.651], [7.737, -3.236, 16.657], [7.746, -3.246, 18.687], [9.869, -5.426, 18.67], [1.33, -0.859, 18.658], [3.416, -3.042, 18.64], [5.486, -5.18, 18.67], [7.61, -7.363, 18.687], [1.203, -4.909, 18.639], [3.288, -7.094, 18.658], [5.376, -9.29, 18.659], [-1.04, -6.855, 18.688], [1.056, -9.07, 18.689], [7.678, -5.304, 18.658], [-0.959, -4.813, 18.666], [1.268, -2.886, 18.708], [3.352, -5.065, 18.708], [5.442, -7.238, 18.662], [7.539, -9.416, 18.657], [1.125, -6.986, 18.637], [3.217, -9.163, 18.658], [9.914, -3.37, 18.665], [-1.106, -8.937, 18.636], [5.579, -3.139, 18.672], [7.679, -5.306, 20.82], [-0.966, -4.822, 20.82], [1.265, -2.89, 20.82], [3.356, -5.064, 20.82], [5.448, -7.238, 20.82], [7.539, -9.411, 20.82], [1.125, -6.996, 20.82], [3.217, -9.17, 20.82], [9.91, -3.374, 20.82], [-1.106, -8.928, 20.82], [5.587, -3.132, 20.82], [9.84, -5.426, 20.82], [1.195, -4.943, 20.82], [3.426, -3.011, 20.82], [5.517, -5.185, 20.82], [7.609, -7.358, 20.82], [-1.036, -6.875, 20.82], [3.286, -7.117, 20.82], [5.378, -9.29, 20.82], [1.334, -0.838, 20.82], [1.056, -9.049, 20.82], [7.748, -3.253, 20.82], [7.748, -3.253, 22.932], [9.84, -5.426, 22.932], [1.334, -0.838, 22.932], [3.426, -3.011, 22.932], [5.517, -5.185, 22.932], [7.609, -7.358, 22.932], [1.195, -4.943, 22.932], [3.286, -7.117, 22.932], [5.378, -9.29, 22.932], [-1.036, -6.875, 22.932], [1.056, -9.049, 22.932], [7.679, -5.306, 22.932], [-0.966, -4.822, 22.932], [1.265, -2.89, 22.932], [3.356, -5.064, 22.932], [5.448, -7.238, 22.932], [7.539, -9.411, 22.932], [1.125, -6.996, 22.932], [3.217, -9.17, 22.932], [9.91, -3.374, 22.932], [-1.106, -8.928, 22.932], [5.587, -3.132, 22.932]]}, "structure_relaxed_by_DFT": {"cell_angstrom": [[-4.601, -7.97, 0.0], [10.736, -2.657, 0.0], [0.0, 0.0, 28.432]], "elements": ["Mg", "Mg", "Mg", "Mg", "Mg", "Mg", "Mg", "Mg", "Mg", "Mg", "Mg", "Mg", "B", "B", "B", "B", "B", "B", "B", "B", "B", "B", "B", "B", "B", "B", "B", "B", "B", "B", "B", "B", "B", "B", "B", "B", "Mg", "Mg", "Mg", "Mg", "Mg", "Mg", "Mg", "Mg", "Mg", "Mg", "Mg", "Mg", "B", "B", "B", "B", "B", "B", "B", "B", "B", "B", "B", "B", "B", "B", "B", "B", "B", "B", "B", "B", "B", "B", "B", "B", "Mg", "Mg", "Mg", "Mg", "Mg", "Mg", "Mg", "Mg", "Mg", "Mg", "Mg", "Mg", "B", "B", "B", "B", "B", "B", "B", "B", "B", "B", "B", "B", "B", "B", "B", "B", "B", "B", "B", "B", "B", "B", "B", "B", "Ti", "Ti", "Ti", "Ti", "Ti", "Ti", "Ti", "Ti", "Ti", "Ti", "Ti", "N", "N", "N", "N", "N", "N", "N", "N", "N", "N", "N", "Ti", "Ti", "Ti", "Ti", "Ti", "Ti", "Ti", "Ti", "Ti", "Ti", "Ti", "N", "N", "N", "N", "N", "N", "N", "N", "N", "N", "N", "Ti", "Ti", "Ti", "Ti", "Ti", "Ti", "Ti", "Ti", "Ti", "Ti", "Ti", "N", "N", "N", "N", "N", "N", "N", "N", "N", "N", "N", "Ti", "Ti", "Ti", "Ti", "Ti", "Ti", "Ti", "Ti", "Ti", "Ti", "Ti", "N", "N", "N", "N", "N", "N", "N", "N", "N", "N", "N"], "positions_angstrom": [[4.602, -7.968, 5.5], [1.534, -7.968, 5.5], [-1.533, -7.968, 5.5], [6.136, -5.312, 5.5], [3.068, -5.312, 5.5], [0.001, -5.312, 5.5], [7.669, -7.968, 5.5], [7.669, -2.655, 5.5], [4.602, -2.655, 5.5], [1.534, -2.655, 5.5], [9.203, -5.312, 5.5], [6.136, -10.625, 5.5], [1.532, -6.196, 7.184], [-1.536, -6.196, 7.184], [6.133, -8.853, 7.184], [3.066, -3.54, 7.184], [-0.002, -3.54, 7.184], [7.667, -6.196, 7.184], [4.6, -6.196, 7.184], [-0.002, -8.853, 7.184], [1.532, -0.883, 7.184], [9.201, -3.54, 7.184], [6.133, -3.54, 7.184], [3.066, -8.853, 7.184], [3.07, -7.085, 7.185], [0.003, -7.085, 7.185], [-3.065, -7.085, 7.185], [4.604, -4.428, 7.185], [1.536, -4.428, 7.185], [-1.531, -4.428, 7.185], [6.138, -7.085, 7.185], [6.138, -1.772, 7.185], [3.07, -1.772, 7.185], [0.003, -1.772, 7.185], [7.671, -4.428, 7.185], [4.604, -9.741, 7.185], [4.601, -7.97, 8.928], [1.534, -7.97, 8.928], [-1.534, -7.97, 8.928], [6.135, -5.313, 8.928], [3.068, -5.313, 8.928], [0.0, -5.313, 8.928], [-3.068, -5.313, 8.928], [7.669, -2.656, 8.928], [4.601, -2.656, 8.928], [1.534, -2.656, 8.928], [-1.534, -2.656, 8.928], [0.0, 0.0, 8.928], [1.525, -6.197, 10.669], [-1.541, -6.198, 10.68], [6.124, -8.855, 10.679], [3.059, -3.54, 10.654], [-0.009, -3.544, 10.657], [7.661, -6.196, 10.662], [4.593, -6.199, 10.661], [-0.008, -8.855, 10.684], [1.526, -0.883, 10.676], [9.195, -3.543, 10.662], [6.125, -3.541, 10.664], [3.058, -8.853, 10.677], [3.075, -7.09, 10.678], [0.008, -7.088, 10.687], [-3.058, -7.09, 10.676], [4.61, -4.43, 10.655], [1.542, -4.434, 10.655], [-1.524, -4.432, 10.665], [6.142, -7.087, 10.663], [6.142, -1.774, 10.678], [3.076, -1.776, 10.666], [0.008, -1.774, 10.659], [7.677, -4.434, 10.662], [4.612, -9.744, 10.678], [4.596, -7.968, 12.446], [1.534, -7.983, 12.46], [-1.536, -7.964, 12.459], [6.105, -5.32, 12.425], [3.071, -5.312, 12.412], [0.019, -5.322, 12.442], [-3.071, -5.302, 12.425], [7.674, -2.673, 12.421], [4.579, -2.656, 12.436], [1.528, -2.666, 12.41], [-1.504, -2.66, 12.425], [-4.597, -7.978, 12.444], [1.557, -6.213, 14.225], [-1.576, -6.153, 14.208], [6.151, -8.822, 14.231], [3.014, -3.546, 14.115], [0.008, -3.58, 14.188], [7.669, -6.177, 14.14], [4.584, -6.19, 14.21], [-0.026, -8.848, 14.233], [1.525, -0.867, 14.245], [9.201, -3.568, 14.134], [6.126, -3.549, 14.099], [3.074, -8.896, 14.178], [3.072, -7.113, 14.262], [0.023, -7.113, 14.247], [-3.074, -7.051, 14.18], [4.594, -4.397, 14.181], [1.583, -4.437, 14.117], [-1.525, -4.429, 14.108], [6.133, -7.067, 14.141], [6.175, -1.826, 14.197], [3.038, -1.771, 14.214], [0.02, -1.787, 14.203], [7.667, -4.457, 14.134], [4.583, -9.785, 14.223], [7.679, -5.297, 16.474], [-0.938, -4.756, 16.276], [1.316, -2.838, 15.98], [3.304, -5.115, 15.985], [5.445, -7.225, 16.282], [7.584, -9.379, 16.451], [1.131, -7.002, 16.425], [3.174, -9.195, 16.439], [9.922, -3.378, 16.259], [-1.104, -8.91, 16.39], [5.556, -3.187, 16.273], [9.796, -5.395, 16.678], [1.167, -4.914, 16.675], [3.46, -3.032, 16.67], [5.564, -5.205, 16.68], [7.626, -7.375, 16.698], [-1.054, -6.863, 16.702], [3.283, -7.106, 16.712], [5.38, -9.287, 16.682], [1.343, -0.842, 16.71], [1.08, -9.051, 16.703], [7.734, -3.227, 16.696], [7.754, -3.255, 18.673], [9.87, -5.42, 18.655], [1.339, -0.847, 18.661], [3.413, -3.024, 18.622], [5.491, -5.18, 18.656], [7.61, -7.346, 18.674], [1.212, -4.92, 18.628], [3.288, -7.101, 18.665], [5.381, -9.288, 18.664], [-1.032, -6.851, 18.683], [1.053, -9.068, 18.682], [7.681, -5.301, 18.67], [-0.96, -4.808, 18.694], [1.269, -2.885, 18.72], [3.356, -5.061, 18.72], [5.454, -7.236, 18.696], [7.544, -9.411, 18.69], [1.123, -6.985, 18.674], [3.216, -9.162, 18.692], [9.908, -3.367, 18.698], [-1.099, -8.931, 18.672], [5.585, -3.138, 18.696], [7.681, -5.302, 20.837], [-0.964, -4.819, 20.837], [1.267, -2.887, 20.837], [3.358, -5.06, 20.837], [5.45, -7.234, 20.837], [7.541, -9.407, 20.837], [1.128, -6.992, 20.837], [3.219, -9.166, 20.837], [9.912, -3.37, 20.837], [-1.103, -8.924, 20.837], [5.589, -3.128, 20.837], [9.842, -5.422, 20.837], [1.197, -4.94, 20.837], [3.428, -3.008, 20.837], [5.52, -5.181, 20.837], [7.611, -7.354, 20.837], [-1.034, -6.872, 20.837], [3.289, -7.113, 20.837], [5.38, -9.286, 20.837], [1.337, -0.834, 20.837], [1.058, -9.045, 20.837], [7.751, -3.249, 20.837], [7.751, -3.249, 22.95], [9.842, -5.422, 22.95], [1.337, -0.834, 22.95], [3.428, -3.008, 22.95], [5.52, -5.181, 22.95], [7.611, -7.354, 22.95], [1.197, -4.94, 22.95], [3.289, -7.113, 22.95], [5.38, -9.287, 22.95], [-1.034, -6.872, 22.95], [1.058, -9.045, 22.95], [7.681, -5.302, 22.95], [-0.964, -4.819, 22.95], [1.267, -2.887, 22.95], [3.358, -5.06, 22.95], [5.45, -7.234, 22.95], [7.541, -9.407, 22.95], [1.128, -6.992, 22.95], [3.219, -9.166, 22.95], [9.912, -3.37, 22.95], [-1.103, -8.924, 22.95], [5.589, -3.128, 22.95]]}, "notes_on_the_results": {"warnings": ["By PET-MAD's energies of known phases, these two would react, by 0.22 eV an atom. This is their contact before any new phase has grown."]}, "run_times": ["search of a film's placings with PET-MAD (196 atoms): 111 s on 16 vCPUs (Intel Xeon).", "r²SCAN+rVV10 relaxation of a slab, 5 runs (88 to 196 atoms): 48 to 1,093 s each on 16 vCPUs (AMD EPYC, Intel Xeon)."]}